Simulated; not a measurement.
{"formula": "La(OH)2Cl", "space_group": "Pnma", "property": "spin–orbit splittings at the band edges", "method": {"name": "r²SCAN with spin–orbit coupling", "program": "dft", "known_error": "In our tests on 11 semiconductors with no atom heavier than tellurium, r²SCAN's split-off energies were typically 5% under the measured ones (in Carrier and Wei, arXiv:cond-mat/0403409), while its gaps are usually too narrow, and its spin splittings have had only one test against measurement (Sakano et al., arXiv:1205.3005)."}, "notes": ["The bands, and so the gap, were made self-consistent with spin–orbit coupling, with no atom moved.", "The crystal has an inversion, which with time reversal keeps every level twofold, so no band's spins are split.", "The remaining notes are on the crystal's structure and ground state.", "The gap in r²SCAN is typically 20 to 30% too narrow, by our tests."], "structure": {"cell": {"a": 12.691, "b": 3.986, "c": 6.326}, "sites": [["La", "4c", 0.0671, 0.25, 0.2465], ["O", "4c", 0.0419, 0.25, 0.6364], ["O", "4c", 0.4171, 0.25, 0.4999], ["H", "4c", 0.11, 0.25, 0.7053], ["H", "4c", 0.3479, 0.25, 0.4363], ["Cl", "4c", 0.2755, 0.25, 0.9373]], "relaxed_in": "r²SCAN", "starting_structure": "a guess, made by putting other elements into another crystal's structure, and relaxing or resizing it with learned potentials"}, "values": {"r²SCAN_gap_without_the_coupling_eV": 5.09, "r²SCAN_gap_with_the_coupling_eV": 5.06, "valence_top_at": "Γ", "conduction_bottom_at": "Γ", "valence_spin_splitting_meV": 0, "valence_spin_splitting_coefficient_α_eV_Å": 0, "conduction_spin_splitting_meV": 0, "conduction_spin_splitting_coefficient_α_eV_Å": 0}, "ground_state": {"method": "r²SCAN", "program": "dft", "energy_above_hull_meV_per_atom": 0, "magnetic_order": "none"}, "notes_on_the_results": {"notes": ["Without the coupling, neither edge is a threefold level that lies clear of the other bands, so no split-off energy is given."]}, "run_times": {"this_property": ["r²SCAN+SOC single point with band energies (24 atoms, 30 k-points, with a search for the band edges over many further k-points): 24 s on 16 vCPUs (Intel Xeon)."]}}